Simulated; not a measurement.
{"formula": "Bi3MoO7", "space_group": "C2", "property": "infrared spectrum", "method": {"name": "r²SCAN+U (U = 2.7 eV on Mo), from the harmonic vibrations at Γ and the Born charges, with those charges from Berry phases, and with the electronic permittivity in HSE06", "program": "dft", "known_error": "In our tests of r²SCAN on 200 measured infrared and Raman lines of 41 crystals, half of the frequencies were within 1.6% and nine in ten within 7%, soft ones worst, but no intensity was compared with a measurement; none of those tests was on a magnet."}, "notes": ["In our tests HSE06's electronic permittivity was 5% below the measured one in MnO, and 7 to 25% below PBEsol+U's in four oxides.", "By symmetry, the optical modes are 29A + 34B, seen in both Raman and infrared spectra.", "Only a few kinds of bond are examined in naming a mode's motion, so it may also stretch others.", "The lines are at their harmonic, transverse frequencies, and a negative one is imaginary. Stability away from Γ wasn't calculated. Intensities are areas, averaged over directions and for a mole of the formula as it's written. A relative one has the largest as 100. Brackets give the direction of the field that is absorbed. Only the main shares of the kinetic energy are given.", "r²SCAN can greatly overstate the polar distortion of a salt of Pb or Bi, and the frequencies and the static permittivity may then be well off.", "The values leave out spin–orbit coupling.", "The remaining notes are on the crystal's structure and ground state.", "The gap in r²SCAN+U may be too narrow, but a U on Mo or W can also open a gap in a crystal that is really a metal.", "r²SCAN+U can choose the wrong magnetic order, or give one to a crystal that really has none.", "A U can give moments to a compound with one d electron that really has none, as it does the metal SrVO₃, and VO₂, whose ions really pair.", "With a U, an order of the d orbitals can distort a crystal far more than it really does."], "caution": "Some of these results are doubtful; see the notes after them.", "values": {"infrared_active_lines": 63, "strongest_line_cm-1": null, "as_calculated_for_the_unstable_structure": {"strongest_line_cm-1": 187, "its_intensity_km_per_mol": 1436, "total_intensity_km_per_mol": 15500, "highest_polar_longitudinal_frequency_cm-1": 802, "lines": [{"frequency_cm-1": -67, "symmetry": "B (⊥ b)", "relative_intensity": 2, "raman_active": true, "kinetic_energy": "O 76%, Bi 23%"}, {"frequency_cm-1": -27, "symmetry": "B (⊥ b)", "relative_intensity": 19, "raman_active": true, "kinetic_energy": "Bi 70%, O 29%"}, {"frequency_cm-1": 53, "symmetry": "B (⊥ b)", "relative_intensity": 0, "raman_active": true, "kinetic_energy": "Bi 95%"}, {"frequency_cm-1": 62, "symmetry": "B (⊥ b)", "relative_intensity": 0, "raman_active": true, "kinetic_energy": "Bi 69%, O 21%"}, {"frequency_cm-1": 62, "symmetry": "A (∥ b)", "relative_intensity": 0, "raman_active": true, "kinetic_energy": "Bi 92%"}, {"frequency_cm-1": 68, "symmetry": "A (∥ b)", "relative_intensity": 2, "raman_active": true, "kinetic_energy": "Bi 78%"}, {"frequency_cm-1": 72, "symmetry": "B (⊥ b)", "relative_intensity": 0, "raman_active": true, "kinetic_energy": "Bi 89%"}, {"frequency_cm-1": 78, "symmetry": "A (∥ b)", "relative_intensity": 0, "raman_active": true, "kinetic_energy": "Bi 75%"}, {"frequency_cm-1": 81, "symmetry": "B (⊥ b)", "relative_intensity": 9, "raman_active": true, "kinetic_energy": "Bi 71%, O 21%"}, {"frequency_cm-1": 84, "symmetry": "B (⊥ b)", "relative_intensity": 1, "raman_active": true, "kinetic_energy": "Bi 54%, O 31%, Mo 16%"}, {"frequency_cm-1": 84, "symmetry": "A (∥ b)", "relative_intensity": 5, "raman_active": true, "kinetic_energy": "Bi 90%"}, {"frequency_cm-1": 99, "symmetry": "B (⊥ b)", "relative_intensity": 3, "raman_active": true, "kinetic_energy": "Bi 80%"}, {"frequency_cm-1": 112, "symmetry": "A (∥ b)", "relative_intensity": 21, "raman_active": true, "kinetic_energy": "Bi 81%, O 19%"}, {"frequency_cm-1": 116, "symmetry": "B (⊥ b)", "relative_intensity": 20, "raman_active": true, "kinetic_energy": "Bi 52%, O 32%, Mo 16%"}, {"frequency_cm-1": 123, "symmetry": "A (∥ b)", "relative_intensity": 4, "raman_active": true, "kinetic_energy": "Bi 84%"}, {"frequency_cm-1": 130, "symmetry": "B (⊥ b)", "relative_intensity": 31, "raman_active": true, "kinetic_energy": "O 42%, Bi 40%, Mo 18%"}, {"frequency_cm-1": 142, "symmetry": "A (∥ b)", "relative_intensity": 5, "raman_active": true, "kinetic_energy": "Bi 69%, O 24%"}, {"frequency_cm-1": 143, "symmetry": "A (∥ b)", "relative_intensity": 7, "raman_active": true, "kinetic_energy": "Bi 64%, O 32%"}, {"frequency_cm-1": 147, "symmetry": "A (∥ b)", "relative_intensity": 0, "raman_active": true, "kinetic_energy": "Bi 50%, O 48%"}, {"frequency_cm-1": 154, "symmetry": "B (⊥ b)", "relative_intensity": 3, "raman_active": true, "kinetic_energy": "O 50%, Bi 37%"}, {"frequency_cm-1": 159, "symmetry": "A (∥ b)", "relative_intensity": 0, "raman_active": true, "kinetic_energy": "O 52%, Bi 36%"}, {"frequency_cm-1": 166, "symmetry": "B (⊥ b)", "relative_intensity": 6, "raman_active": true, "kinetic_energy": "O 59%, Mo 32%"}, {"frequency_cm-1": 181, "symmetry": "B (⊥ b)", "relative_intensity": 42, "raman_active": true, "kinetic_energy": "O 84%"}, {"frequency_cm-1": 182, "symmetry": "B (⊥ b)", "relative_intensity": 61, "raman_active": true, "kinetic_energy": "O 71%, Bi 22%"}, {"frequency_cm-1": 187, "symmetry": "A (∥ b)", "relative_intensity": 100, "raman_active": true, "kinetic_energy": "O 77%, Bi 21%"}, {"frequency_cm-1": 189, "symmetry": "A (∥ b)", "relative_intensity": 0, "raman_active": true, "kinetic_energy": "O 60%, Bi 40%"}, {"frequency_cm-1": 199, "symmetry": "B (⊥ b)", "relative_intensity": 6, "raman_active": true, "kinetic_energy": "O 69%, Mo 26%"}, {"frequency_cm-1": 216, "symmetry": "B (⊥ b)", "relative_intensity": 20, "raman_active": true, "kinetic_energy": "O 80%, Mo 19%"}, {"frequency_cm-1": 216, "symmetry": "A (∥ b)", "relative_intensity": 8, "raman_active": true, "kinetic_energy": "O 73%, Mo 19%"}, {"frequency_cm-1": 222, "symmetry": "A (∥ b)", "relative_intensity": 8, "raman_active": true, "kinetic_energy": "O 86%"}, {"frequency_cm-1": 242, "symmetry": "A (∥ b)", "relative_intensity": 15, "raman_active": true, "kinetic_energy": "O 66%, Mo 23%"}, {"frequency_cm-1": 254, "symmetry": "B (⊥ b)", "relative_intensity": 23, "raman_active": true, "kinetic_energy": "O 92%"}, {"frequency_cm-1": 261, "symmetry": "A (∥ b)", "relative_intensity": 5, "raman_active": true, "kinetic_energy": "O 74%, Mo 21%"}, {"frequency_cm-1": 266, "symmetry": "B (⊥ b)", "relative_intensity": 26, "raman_active": true, "kinetic_energy": "O 92%"}, {"frequency_cm-1": 268, "symmetry": "B (⊥ b)", "relative_intensity": 39, "raman_active": true, "kinetic_energy": "O 81%, Mo 18%"}, {"frequency_cm-1": 272, "symmetry": "A (∥ b)", "relative_intensity": 0, "raman_active": true, "kinetic_energy": "O 67%, Mo 28%"}, {"frequency_cm-1": 291, "symmetry": "A (∥ b)", "relative_intensity": 4, "raman_active": true, "kinetic_energy": "O 56%, Mo 42%"}, {"frequency_cm-1": 294, "symmetry": "B (⊥ b)", "relative_intensity": 38, "raman_active": true, "kinetic_energy": "O 94%"}, {"frequency_cm-1": 325, "symmetry": "A (∥ b)", "relative_intensity": 14, "raman_active": true, "kinetic_energy": "O 90%"}, {"frequency_cm-1": 329, "symmetry": "B (⊥ b)", "relative_intensity": 54, "raman_active": true, "kinetic_energy": "O 80%, Mo 18%"}, {"frequency_cm-1": 334, "symmetry": "B (⊥ b)", "relative_intensity": 34, "raman_active": true, "kinetic_energy": "O 91%"}, {"frequency_cm-1": 346, "symmetry": "B (⊥ b)", "relative_intensity": 12, "raman_active": true, "kinetic_energy": "O 92%"}, {"frequency_cm-1": 352, "symmetry": "A (∥ b)", "relative_intensity": 1, "raman_active": true, "kinetic_energy": "O 83%, Mo 16%"}, {"frequency_cm-1": 356, "symmetry": "A (∥ b)", "relative_intensity": 39, "raman_active": true, "kinetic_energy": "O 82%, Mo 17%"}, {"frequency_cm-1": 362, "symmetry": "B (⊥ b)", "relative_intensity": 9, "raman_active": true, "kinetic_energy": "O 86%"}, {"frequency_cm-1": 378, "symmetry": "A (∥ b)", "relative_intensity": 20, "raman_active": true, "kinetic_energy": "O 92%"}, {"frequency_cm-1": 399, "symmetry": "A (∥ b)", "relative_intensity": 2, "raman_active": true, "kinetic_energy": "O 93%"}, {"frequency_cm-1": 402, "symmetry": "B (⊥ b)", "relative_intensity": 31, "raman_active": true, "kinetic_energy": "O 98%"}, {"frequency_cm-1": 404, "symmetry": "B (⊥ b)", "relative_intensity": 33, "raman_active": true, "kinetic_energy": "O 99%", "motion": "stretches Mo–O"}, {"frequency_cm-1": 413, "symmetry": "A (∥ b)", "relative_intensity": 20, "raman_active": true, "kinetic_energy": "O 97%"}, {"frequency_cm-1": 447, "symmetry": "B (⊥ b)", "relative_intensity": 20, "raman_active": true, "kinetic_energy": "O 98%"}, {"frequency_cm-1": 475, "symmetry": "B (⊥ b)", "relative_intensity": 18, "raman_active": true, "kinetic_energy": "O 97%"}, {"frequency_cm-1": 481, "symmetry": "A (∥ b)", "relative_intensity": 0, "raman_active": true, "kinetic_energy": "O 95%", "motion": "stretches Mo–O"}, {"frequency_cm-1": 483, "symmetry": "B (⊥ b)", "relative_intensity": 17, "raman_active": true, "kinetic_energy": "O 98%"}, {"frequency_cm-1": 490, "symmetry": "A (∥ b)", "relative_intensity": 1, "raman_active": true, "kinetic_energy": "O 96%"}, {"frequency_cm-1": 511, "symmetry": "A (∥ b)", "relative_intensity": 0, "raman_active": true, "kinetic_energy": "O 92%"}, {"frequency_cm-1": 521, "symmetry": "B (⊥ b)", "relative_intensity": 43, "raman_active": true, "kinetic_energy": "O 98%", "motion": "stretches Mo–O"}, {"frequency_cm-1": 541, "symmetry": "B (⊥ b)", "relative_intensity": 3, "raman_active": true, "kinetic_energy": "O 99%"}, {"frequency_cm-1": 604, "symmetry": "A (∥ b)", "relative_intensity": 58, "raman_active": true, "kinetic_energy": "O 93%", "motion": "stretches Mo–O"}, {"frequency_cm-1": 604, "symmetry": "B (⊥ b)", "relative_intensity": 17, "raman_active": true, "kinetic_energy": "O 99%", "motion": "stretches Mo–O"}, {"frequency_cm-1": 703, "symmetry": "B (⊥ b)", "relative_intensity": 32, "raman_active": true, "kinetic_energy": "O 92%", "motion": "stretches Mo–O"}, {"frequency_cm-1": 769, "symmetry": "B (⊥ b)", "relative_intensity": 33, "raman_active": true, "kinetic_energy": "O 95%", "motion": "stretches Mo–O"}, {"frequency_cm-1": 774, "symmetry": "A (∥ b)", "relative_intensity": 30, "raman_active": true, "kinetic_energy": "O 92%", "motion": "stretches Mo–O"}]}}, "structure": {"cell": {"a": 7.772, "b": 11.032, "c": 7.622, "beta": 90.99}, "sites": [["Bi", "4c", 0.0493, 0, 0.2486], ["Bi", "4c", 0.2315, 0.2634, 0.0232], ["Bi", "4c", 0.2387, 0.7425, 0.4916], ["Mo", "4c", 0.0058, 0.492, 0.2511], ["O", "2a", 0, 0.1528, 0], ["O", "2a", 0, 0.4195, 0], ["O", "2a", 0, 0.8916, 0], ["O", "2b", 0, 0.1604, 0.5], ["O", "2b", 0, 0.5274, 0.5], ["O", "2b", 0, 0.8765, 0.5], ["O", "4c", 0.1532, 0.6078, 0.1944], ["O", "4c", 0.1654, 0.354, 0.2905], ["O", "4c", 0.2035, 0.6088, 0.7796], ["O", "4c", 0.2082, 0.377, 0.7212]], "relaxed_in": "r²SCAN+U (U = 2.7 eV on Mo)", "starting_structure": "a calculated one from the Alexandria database"}, "ground_state": {"method": "r²SCAN+U", "program": "dft", "energy_above_hull_meV_per_atom": 31, "magnetic_order": "antiferromagnetic"}, "notes_on_the_results": {"notes": ["No line or strength counts as a value, since the structure is unstable.", "The Born charges, as means over directions and each element's atoms, are 4.64 for Bi, 6.68 for Mo and −2.94 for O. A line's dipole needn't follow from the mean Born charges, since their principal values run from 3.39 to 5.85 for Bi and from −5.81 to −1.16 for O.", "An imaginary frequency means that in r²SCAN+U the crystal would distort along that vibration. Moving the atoms along the vibration at 67i cm⁻¹ would lower the space group to P1.", "The remaining notes are on the crystal's structure and ground state.", "The crystal's relaxation began in space group C222_1 with 22 atoms in the primitive cell, and didn't keep that symmetry.", "Started from a learned potential's guess instead, DFT relaxes the crystal into another form, with space group P1 and 14.87 Å³ per atom, which is 3 meV per atom lower."]}, "run_times": {"this_property": ["r²SCAN+U finite-difference Γ-point phonons with their ground state (44 atoms, 24 k-points, spin-polarised): 86 min on 16 vCPUs (Intel Xeon).", "r²SCAN+U single point with Berry-phase polarisation, 73 runs (44 atoms, 50 k-points, spin-polarised): 63 s to 4.5 min each on 16 vCPUs, summing to 3.2 h.", "HSE06 single point (44 atoms, 9 k-points, spin-polarised): 17 min on 16 vCPUs (Intel Xeon).", "HSE06 DFPT permittivity and Born charges with their ground state (44 atoms, 9 k-points, further k-points of its own for the field's response, spin-polarised): 38 min on 32 vCPUs (Intel Xeon).", "Together these used 99 vCPU-hours."]}}